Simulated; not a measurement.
{"formula": "La5BiSb4", "space_group": "R-3m", "property": "Mössbauer parameters", "of": {"nucleus": "121Sb"}, "method": {"name": "r²SCAN+rVV10", "program": "dft", "known_error": "In our tests its isomer shifts missed 16 measured ones by 0.5 mm/s on average, and its quadrupole couplings missed 83 measured ones of various elements, three of them Sb's, by 10% in the median."}, "notes": ["The parameters are for atoms at rest. Velocities are for the γ ray of 37.13 keV. The coupling is eQVzz, for the ground level's tabulated quadrupole moment Q of −543 mb (Stone, IAEA, INDC(NDS)-0833, 2021). A site's number counts its element's sites in the structure's order.", "The isomer shift is against InSb, from the density at the nucleus by a straight line that is fitted to the measured shifts of 16 sites. In our tests that line put InSb itself at +0.47 mm/s, and not at zero. How well it ranks similar crystals hasn't been tested.", "Spin–orbit coupling is left out, which can move the gradients at and beside Bi and Sb. In our tests it moved some heavy elements' by next to nothing, and Bi's in Bi₂Se₃ by over half."], "structure": {"cell": {"a": 4.631, "c": 56.744}, "sites": [["La", "3a", 0, 0, 0], ["La", "6c", 0, 0, 0.2009], ["La", "6c", 0, 0, 0.3996], ["Bi", "3b", 0, 0, 0.5], ["Sb", "6c", 0, 0, 0.0995], ["Sb", "6c", 0, 0, 0.3002]], "relaxed_in": "r²SCAN+rVV10", "starting_structure": "a guess, made by putting other elements into another crystal's structure, and relaxing or resizing it with learned potentials"}, "values": {"sites": {"Sb1": {"isomer_shift_mm_per_s": 1.06, "quadrupole_coupling_mm_per_s": 0.06, "Vzz_1e21_V_per_m2": -0.138, "asymmetry": 0, "Vzz_axis": "along c"}, "Sb2": {"isomer_shift_mm_per_s": 1.05, "quadrupole_coupling_mm_per_s": 0.03, "Vzz_1e21_V_per_m2": -0.071, "asymmetry": 0, "Vzz_axis": "along c"}}, "mean_isomer_shift_mm_per_s": 1.06}, "ground_state": {"method": "r²SCAN+rVV10", "program": "dft", "energy_above_hull_meV_per_atom": 0, "magnetic_order": "none"}, "notes_on_the_results": {"notes": ["By Löwdin's projections, Sb1's valence shell holds 1.55 s and 3.93 p electrons, of which the p orbital along the axis of Vzz holds 1.31 electrons, and the two across it 1.31 each on average; Sb2's valence shell holds 1.55 s and 3.93 p electrons, of which the p orbital along the axis of Vzz holds 1.31 electrons, and the two across it 1.31 each on average. These counts move charge from anions to cations, so they compare only between sites with like neighbours, and to about 0.03 electron. In our tests an imbalance of under 0.2 electron followed the gradient poorly. In a few test crystals an s electron was worth about −19 mm/s of shift, and a p electron +1.", "The remaining notes are on the crystal's structure and ground state.", "Spin–orbit coupling takes the ground state's density of states at the Fermi level from 0.08 to 0.13 per eV per atom."]}, "run_times": {"this_property": ["r²SCAN+rVV10 single point with electric field gradients, 2 runs (10 atoms): 15 s (675 k-points) and 22 s (1,568 k-points) on 16 vCPUs (AMD EPYC).", "r²SCAN+rVV10 single point (10 atoms, 289 k-points): 17 s on 16 vCPUs (AMD EPYC).", "Together these used 14 vCPU-minutes."]}}